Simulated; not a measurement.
{"material": "amorphous SiO₂/largely crystalline HfO₂ with an oxide layer of 50% Nb and 50% Zr, at 10.9×10¹⁴ cations/cm²", "family": "thinner and thicker dipole layers between amorphous silica and largely crystalline hafnia", "design": {"dopant": "Zr", "codopant": "Nb", "share": 50, "cations": 12}, "added_cations_1e14_per_cm2": {"Nb": 5.44, "Zr": 5.44}, "method": "Learned potentials made this structure. NEP89 quenched the two films, and PET-MAD relaxed them, and then, with every mass set to 25 u, melted the middle of the stack at 5000 K, held it at 3200 K for 4.5 ps, cooled it to 1400 K in 9 ps and then to 100 K, and relaxed it. r²SCAN at 500 eV (PAW, Γ point, dipole correction) then relaxed it for up to 12 steps, towards 0.12 eV/Å. Atoms tagged 0 stayed where the potentials put them, and those tagged 2 moved as one body. The undoped stacks' and crystalline oxides' values were calculated beforehand in the DFT code, with the same PAW files. A threshold shift is the vacuum step of a blank, which is the same stack with a layer of HfO₂, less this stack's. The blank's layer has as many cations as this one. What HSE06 adds to the blank is taken from a blank with eight. No cell was tested for whether bonds still join the silica to the hafnia.", "check_against_measurements": "At this dose the method failed its check. With La, Al and Y, mean shifts from the blank were 0.37 V off, where predicting no shift gives 0.29, though the three came out in the measured order. From the stack with no layer, which wasn't the check's zero, they were 0.20 V off. The measured values were interpolated or scaled from other doses, and the other elements and quantities are unchecked at this one. No measured shift was compared for Nb. No measured shift was compared for Zr.", "limits": "There is no silicon channel, gate metal or fixed charge, and the layer was put at the interface by hand. The potentials have no explicit long-range electrostatics. PET-MAD's energies favour large dipoles more than r²SCAN's do, so it probably exaggerates differences between layers. The slab's free faces can set its gap. The melt's height is fixed by an assumed volume for each oxide, which the added thickness mostly repeats.", "note": "This is one small glass. Its step scatters from glass to glass by 0.6 to 1.2 V, depending on the layer, so only the mean of many is a prediction. A state's shares are as the DFT code divides it among the atoms, and another division would give other shares.", "zero_of_the_shifts": "The blank only adds HfO₂ to HfO₂, which should shift nothing, yet its vacuum step lies 0.41 ± 0.05 V from that of the stack with no layer, for an unknown cause. So the zero of these shifts is unsure by about that much, and those from the blank were mostly more negative than the measured ones. This layer's mean shift is negative from the blank and positive from the stack with no layer, so the calculation doesn't show which way it moves a threshold.", "threshold_shift_of_all_cells_V": {"mean": -0.252, "standard_error": 0.07, "cells": 127, "mean_from_the_stack_with_no_layer": 0.148}, "r2SCAN": {"vacuum_step_hafnia_less_silica_eV": -1.037, "slab_gap_eV": 3.24, "highest_filled_state_shares": {"O": 0.96, "Si": 0.0, "Hf": 0.04, "Zr": 0.0, "Nb": 0.0}, "lowest_empty_state_shares": {"O": 0.31, "Si": 0.0, "Hf": 0.03, "Zr": 0.11, "Nb": 0.55}, "threshold_shift_V": -0.802, "largest_force_left_eV_per_angstrom": 0.111, "dopants": {"Nb": {"effective_coordination_number": 4.6, "oxygen_bond_angstrom": 1.926, "share_of_its_oxygens_on_Si": 0.23, "share_of_its_oxygens_on_Hf": 0.43}, "Zr": {"effective_coordination_number": 5.23, "oxygen_bond_angstrom": 2.083, "share_of_its_oxygens_on_Si": 0.22, "share_of_its_oxygens_on_Hf": 0.37}}, "Si_O_Si_bridges": 42, "oxygens_on_one_Si": 12, "O_O_bonds": 0}, "structure_from_the_learned_potentials": {"cell_angstrom": [10.5, 10.5, 31.0], "elements": "O O O O O Si Si O O O O O O O Si O O Si O O O Si Si Si Si O O Si O O O Si O Si O O O O O O O Si O O O Si O Si O O Si Si O O Si O Si O O Si Si O O O Si O Si O O Si O Si O O O O Hf Hf O Hf Hf O O O O O O O O Hf O O Hf Hf O Hf O Hf Hf O O O Hf O Hf Hf O Hf O Hf O O O O Hf O Hf Hf O Hf O Hf O Hf O O O O O O O O O O O O O O O Hf Hf Hf O O O O Zr O O O Zr O O O O O O O O O O Nb O Nb O Zr O O O O O O O Nb O Nb O Zr Nb Nb Zr O Zr", "tags": "000100001100000111100001011101001111100100100110101111101101001110011110211212212211111222212122211111211222112122121222111211122212112221212112111111111111111111111111111111111111111", "positions_angstrom": [[8.595, 2.858, 5.227], [7.49, 2.323, 7.537], [4.572, 2.184, 7.822], [4.436, 4.385, 12.345], [8.938, 7.068, 8.479], [7.246, 3.088, 6.128], [4.482, 1.883, 6.232], [7.182, 4.684, 6.411], [6.704, 3.896, 11.099], [3.525, 0.526, 9.753], [0.291, 10.341, 7.892], [3.583, 8.041, 5.775], [9.866, 8.601, 6.186], [5.073, 6.066, 6.339], [10.054, 2.414, 5.829], [10.44, 1.586, 12.788], [2.714, 6.198, 12.457], [4.672, 1.601, 9.354], [4.435, 2.897, 10.266], [5.875, 2.416, 5.548], [7.478, 7.368, 6.377], [3.532, 6.531, 6.379], [8.811, 2.454, 8.459], [4.17, 9.012, 16.962], [6.568, 6.095, 6.914], [8.731, 3.736, 9.393], [2.082, 8.749, 10.276], [5.308, 3.28, 11.568], [2.935, 6.519, 7.9], [3.104, 4.95, 10.14], [10.207, 0.818, 5.491], [3.209, 9.513, 6.363], [5.782, 3.042, 15.357], [8.973, 2.192, 12.697], [10.079, 9.001, 9.89], [3.126, 3.111, 14.492], [9.053, 1.144, 9.402], [2.65, 5.409, 5.566], [6.499, 6.269, 8.535], [6.105, 0.996, 9.93], [4.184, 0.282, 5.987], [2.167, 3.931, 6.107], [1.066, 6.373, 9.474], [8.343, 9.506, 8.004], [10.048, 2.59, 7.439], [7.699, 6.828, 9.521], [5.566, 1.897, 12.373], [9.527, 10.202, 8.901], [8.289, 5.88, 10.687], [0.786, 3.398, 5.403], [2.956, 4.774, 11.736], [10.358, 7.58, 13.282], [0.363, 7.464, 11.772], [4.636, 8.658, 10.099], [0.741, 7.828, 10.245], [2.064, 4.099, 7.741], [3.332, 9.42, 9.548], [9.213, 8.717, 13.478], [1.741, 9.798, 5.767], [8.229, 4.293, 10.813], [8.673, 8.107, 7.21], [3.147, 9.31, 7.965], [5.124, 4.41, 20.127], [2.747, 8.216, 16.857], [5.78, 8.432, 11.217], [3.262, 2.797, 5.702], [2.335, 5.307, 8.812], [7.108, 8.064, 10.359], [6.109, 9.819, 11.995], [6.466, 0.809, 11.539], [5.327, 7.343, 12.325], [0.245, 10.005, 6.302], [3.908, 2.75, 25.706], [3.657, 10.42, 16.254], [7.851, 2.914, 21.71], [1.466, 2.749, 25.767], [9.177, 1.254, 21.578], [2.615, 4.499, 25.341], [9.116, 7.998, 23.752], [8.925, 8.082, 18.119], [0.027, 6.248, 24.242], [9.156, 9.754, 25.702], [4.626, 6.184, 22.191], [2.219, 5.071, 20.58], [7.563, 0.31, 14.942], [2.898, 5.913, 15.149], [0.004, 8.09, 16.848], [9.156, 2.753, 25.705], [6.714, 2.751, 25.76], [2.614, 0.998, 25.34], [6.395, 1.001, 23.941], [7.244, 8.551, 19.162], [7.861, 4.5, 25.334], [3.727, 4.299, 21.689], [1.466, 9.747, 25.765], [0.029, 2.75, 24.236], [9.118, 1.007, 23.749], [9.076, 4.58, 21.608], [3.858, 1.117, 21.647], [2.676, 2.644, 21.943], [2.679, 2.71, 19.253], [1.391, 6.263, 18.52], [2.615, 7.997, 25.342], [5.366, 5.832, 14.807], [0.814, 6.615, 20.432], [5.277, 6.251, 24.232], [6.391, 4.501, 23.943], [7.862, 8.0, 25.334], [2.185, 0.616, 13.83], [6.423, 2.732, 20.342], [3.868, 1.001, 23.755], [4.582, 9.768, 18.394], [6.715, 6.251, 25.758], [3.908, 9.753, 25.712], [0.916, 9.848, 20.342], [3.866, 8.005, 23.755], [4.066, 7.983, 21.568], [7.864, 1.001, 25.332], [1.143, 1.0, 23.951], [0.03, 9.748, 24.236], [10.293, 8.241, 19.68], [8.956, 4.366, 17.859], [5.2, 2.717, 22.064], [5.277, 2.75, 24.233], [8.704, 10.154, 17.688], [0.185, 3.078, 18.197], [10.288, 2.833, 22.024], [1.141, 4.501, 23.955], [1.468, 6.248, 25.773], [3.911, 6.251, 25.709], [10.463, 10.103, 22.028], [6.716, 9.751, 25.76], [1.657, 0.499, 17.984], [2.13, 8.068, 21.021], [9.112, 4.506, 23.75], [3.864, 4.505, 23.752], [9.156, 6.25, 25.714], [0.981, 8.012, 14.426], [1.143, 7.995, 23.953], [6.614, 10.343, 18.832], [5.277, 9.752, 24.237], [6.563, 6.482, 16.301], [7.849, 4.825, 16.02], [6.393, 8.002, 23.943], [5.414, 8.171, 16.476], [4.878, 9.75, 22.056], [8.982, 9.448, 15.281], [7.946, 6.232, 18.23], [8.81, 2.492, 16.79], [3.967, 2.394, 17.121], [10.217, 1.082, 17.617], [2.504, 4.512, 17.208], [10.04, 4.939, 19.75], [10.153, 0.817, 19.759], [7.992, 1.198, 11.892], [5.045, 7.275, 19.929], [0.51, 3.292, 14.75], [10.316, 5.254, 16.483], [7.492, 0.872, 20.314], [7.472, 5.651, 20.914], [2.719, 0.133, 20.365], [6.219, 5.917, 19.493], [5.479, 5.54, 17.679], [7.181, 1.961, 15.78], [6.48, 1.154, 17.323], [9.42, 4.527, 14.752], [9.766, 6.132, 13.728], [0.134, 0.139, 15.762], [8.362, 2.732, 14.127], [10.357, 6.112, 22.107], [4.983, 1.33, 19.747], [3.543, 8.511, 14.173], [9.143, 3.689, 11.993], [4.018, 6.852, 13.712], [7.431, 3.711, 18.959], [3.48, 1.11, 18.23], [8.016, 7.918, 16.171], [4.058, 4.165, 15.804], [1.642, 4.152, 18.804], [1.597, 2.403, 13.565], [1.418, 6.616, 16.511], [1.918, 3.583, 12.063], [1.997, 9.708, 15.161]]}, "structure_after_r2SCAN": {"cell_angstrom": [10.5, 10.5, 31.0], "elements": "O O O O O Si Si O O O O O O O Si O O Si O O O Si Si Si Si O O Si O O O Si O Si O O O O O O O Si O O O Si O Si O O Si Si O O Si O Si O O Si Si O O O Si O Si O O Si O Si O O O O Hf Hf O Hf Hf O O O O O O O O Hf O O Hf Hf O Hf O Hf Hf O O O Hf O Hf Hf O Hf O Hf O O O O Hf O Hf Hf O Hf O Hf O Hf O O O O O O O O O O O O O O O Hf Hf Hf O O O O Zr O O O Zr O O O O O O O O O O Nb O Nb O Zr O O O O O O O Nb O Nb O Zr Nb Nb Zr O Zr", "tags": "000100001100000111100001011101001111100100100110101111101101001110011110211212212211111222212122211111211222112122121222111211122212112221212112111111111111111111111111111111111111111", "positions_angstrom": [[8.595, 2.858, 5.227], [7.49, 2.323, 7.537], [4.572, 2.184, 7.822], [4.406, 4.352, 12.353], [8.938, 7.068, 8.479], [7.246, 3.088, 6.128], [4.482, 1.883, 6.232], [7.182, 4.684, 6.411], [6.728, 3.926, 11.205], [3.533, 0.546, 9.761], [0.291, 10.341, 7.892], [3.583, 8.041, 5.775], [9.866, 8.601, 6.186], [5.073, 6.066, 6.339], [10.054, 2.414, 5.829], [10.451, 1.527, 12.761], [2.665, 6.135, 12.489], [4.69, 1.608, 9.349], [4.505, 2.929, 10.237], [5.875, 2.416, 5.548], [7.478, 7.368, 6.377], [3.532, 6.531, 6.379], [8.811, 2.454, 8.459], [4.159, 8.922, 17.02], [6.568, 6.095, 6.914], [8.695, 3.721, 9.407], [2.085, 8.773, 10.28], [5.32, 3.278, 11.582], [2.935, 6.519, 7.9], [3.06, 4.913, 10.153], [10.207, 0.818, 5.491], [3.209, 9.513, 6.363], [5.791, 2.954, 15.335], [8.982, 2.14, 12.681], [10.082, 9.004, 9.89], [3.106, 3.095, 14.482], [9.058, 1.145, 9.399], [2.65, 5.409, 5.566], [6.499, 6.269, 8.535], [6.116, 0.984, 9.918], [4.184, 0.282, 5.987], [2.167, 3.931, 6.107], [1.069, 6.385, 9.453], [8.343, 9.506, 8.004], [10.048, 2.59, 7.439], [7.705, 6.815, 9.525], [5.55, 1.871, 12.356], [9.527, 10.202, 8.901], [8.316, 5.87, 10.685], [0.786, 3.398, 5.403], [2.919, 4.723, 11.75], [10.395, 7.511, 13.268], [0.378, 7.453, 11.753], [4.643, 8.669, 10.073], [0.752, 7.837, 10.233], [2.064, 4.099, 7.741], [3.335, 9.438, 9.545], [9.203, 8.593, 13.49], [1.741, 9.798, 5.767], [8.244, 4.285, 10.839], [8.673, 8.107, 7.21], [3.147, 9.31, 7.965], [5.105, 4.369, 20.076], [2.721, 8.16, 16.887], [5.766, 8.414, 11.204], [3.262, 2.797, 5.702], [2.335, 5.307, 8.812], [7.104, 8.04, 10.37], [6.097, 9.797, 11.989], [6.456, 0.784, 11.528], [5.284, 7.314, 12.288], [0.245, 10.005, 6.302], [3.874, 2.744, 25.666], [3.679, 10.336, 16.292], [7.834, 2.886, 21.664], [1.432, 2.743, 25.727], [9.156, 1.225, 21.547], [2.582, 4.492, 25.301], [9.082, 7.992, 23.713], [8.903, 8.016, 18.11], [-0.007, 6.242, 24.203], [9.123, 9.748, 25.663], [4.617, 6.182, 22.148], [2.218, 5.041, 20.524], [7.602, 0.222, 14.933], [2.912, 5.875, 15.162], [-0.044, 8.035, 16.775], [9.122, 2.747, 25.665], [6.681, 2.745, 25.72], [2.581, 0.992, 25.3], [6.362, 0.995, 23.902], [7.239, 8.48, 19.163], [7.828, 4.494, 25.294], [3.722, 4.296, 21.651], [1.432, 9.741, 25.726], [-0.005, 2.744, 24.197], [9.084, 1.001, 23.709], [9.066, 4.55, 21.573], [3.826, 1.113, 21.622], [2.666, 2.651, 21.909], [2.667, 2.656, 19.232], [1.349, 6.202, 18.476], [2.581, 7.991, 25.303], [5.376, 5.778, 14.769], [0.819, 6.577, 20.396], [5.243, 6.245, 24.193], [6.357, 4.495, 23.903], [7.828, 7.994, 25.295], [2.223, 0.556, 13.839], [6.405, 2.694, 20.309], [3.834, 0.995, 23.715], [4.563, 9.686, 18.447], [6.681, 6.245, 25.718], [3.874, 9.747, 25.672], [0.89, 9.808, 20.32], [3.833, 7.998, 23.716], [4.06, 7.976, 21.513], [7.831, 0.995, 25.292], [1.11, 0.994, 23.911], [-0.003, 9.742, 24.196], [10.293, 8.198, 19.632], [8.944, 4.298, 17.836], [5.184, 2.709, 22.025], [5.244, 2.744, 24.194], [8.703, 10.079, 17.67], [0.184, 3.009, 18.153], [10.265, 2.807, 21.977], [1.108, 4.495, 23.915], [1.434, 6.242, 25.733], [3.877, 6.245, 25.669], [10.444, 10.073, 21.999], [6.682, 9.745, 25.721], [1.656, 0.44, 17.996], [2.122, 8.024, 20.983], [9.079, 4.5, 23.71], [3.83, 4.498, 23.713], [9.123, 6.244, 25.674], [1.015, 7.969, 14.4], [1.11, 7.989, 23.914], [6.611, 10.276, 18.828], [5.243, 9.745, 24.197], [6.572, 6.405, 16.267], [7.866, 4.766, 15.97], [6.359, 7.996, 23.904], [5.399, 8.067, 16.546], [4.867, 9.737, 22.018], [9.021, 9.35, 15.284], [7.935, 6.17, 18.19], [8.778, 2.418, 16.78], [3.967, 2.338, 17.106], [10.216, 1.022, 17.593], [2.524, 4.451, 17.196], [10.026, 4.875, 19.715], [10.131, 0.777, 19.736], [7.987, 1.167, 11.872], [5.006, 7.223, 19.864], [0.497, 3.159, 14.782], [10.327, 5.17, 16.463], [7.471, 0.822, 20.299], [7.447, 5.592, 20.856], [2.688, 0.093, 20.376], [6.2, 5.872, 19.444], [5.496, 5.427, 17.626], [7.176, 1.859, 15.764], [6.447, 1.05, 17.294], [9.442, 4.443, 14.731], [9.875, 6.034, 13.705], [0.166, 0.076, 15.762], [8.364, 2.66, 14.11], [10.341, 6.085, 22.059], [4.964, 1.29, 19.731], [3.59, 8.45, 14.219], [9.173, 3.65, 11.995], [4.016, 6.793, 13.707], [7.412, 3.644, 18.908], [3.481, 1.051, 18.221], [7.991, 7.859, 16.157], [4.08, 4.098, 15.811], [1.634, 4.1, 18.77], [1.602, 2.326, 13.567], [1.396, 6.564, 16.477], [1.898, 3.512, 12.064], [2.035, 9.646, 15.169]]}, "run_times": ["melt and quench of 2 cells with the learned potential PET-MAD, 64 runs (183 atoms): 2,606 to 5,944 s each on 4 vCPUs (AMD EPYC, Intel Xeon).", "r²SCAN relaxation, 127 runs (183 atoms): 111 to 763 s each on 16 vCPUs (AMD EPYC, Intel Xeon).", "HSE06 single point, 4 runs (183 atoms): 611 to 882 s each on 16 vCPUs (AMD EPYC, Intel Xeon)."]}